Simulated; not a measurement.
{"formula": "Mg5Cu4Ag", "space_group": "P4/mmm", "property": "relaxed structure and formation energy", "method": {"name": "r²SCAN", "program": "dft", "known_error": "On alloys and other crystals with few anions or none in our tests, it missed measured formation enthalpies by 0.05 eV per atom and volumes by 1.5% on average. Its competing phases and elements may have used any of our builds. Put on one zero, their energies agreed within 0.13 meV per atom in nine of ten, but about one magnetic run in fifty ended in another state."}, "notes": ["A learned potential took the relaxation's first steps, and DFT finished it. No distortion of lower symmetry was looked for, except any that an order of spins or orbitals brings, so the crystal may be unstable against one.", "The hull is built from a list of measured and predicted phases of these elements, in the same method. Most of those were relaxed by a learned potential and then loosely by DFT, which in a few left the potential's cell as it was.", "In our tests the cohesive energies of 22 transition metals missed by 0.4 eV per atom on average, and a compound carries its elements' errors in proportion.", "The states at the Fermi level are averaged over about 0.1 eV.", "A label such as Mg1 counts that element's sites, in the structure's order.", "The formation energy is relative to hcp Mg, fcc Cu and fcc Ag.", "Our list of phases has no other structure of this formula, so none was compared."], "values": {"formation_energy_eV_per_atom": -0.088, "energy_above_hull_meV_per_atom": 43, "cohesive_energy_eV_per_atom": 2.79, "band_gap_eV": 0.0, "states_at_fermi_level_per_eV_per_atom": 0.27, "unenhanced_sommerfeld_coefficient_mJ_per_K2_per_mol_of_atoms": 0.65, "density_g_per_cm3": 5.1, "volume_Å3_per_atom": 15.75, "magnetic_order": "none", "dimensions_of_bonding": 3, "is_polar": false, "nearest_neighbours_Å": {"Mg–Cu": 2.7, "Mg–Ag": 2.86}, "neighbours": {"Mg1": "8 Cu at 2.71 Å and 6 Mg (2 at 3.10 and 4 at 3.13 Å)", "Mg2": "8 Cu at 2.70 Å and 6 Mg (1 at 3.10, 1 at 3.11 and 4 at 3.13 Å)", "Mg3": "4 Cu at 2.72 Å, 4 Ag at 2.86 Å and 5 Mg (1 at 3.11 and 4 at 3.13 Å)", "Cu1": "8 Mg (4 at 2.70 and 4 at 2.71 Å) and 6 Cu (1 at 3.08, 1 at 3.11 and 4 at 3.13 Å)", "Cu2": "8 Mg (4 at 2.70 and 4 at 2.72 Å) and 5 Cu (1 at 3.08 and 4 at 3.13 Å)", "Ag": "8 Mg at 2.86 Å and 4 Ag at 3.13 Å"}, "shortest_distances_of_other_pairs_Å": {"Cu–Ag": 3.38}, "lowest_mixture_of_other_formulas": [{"formula": "MgCu2", "space_group": "Fd-3m", "share_of_atoms": 0.4, "formation_energy_eV_per_atom": -0.126, "structure_is_from": "the Materials Project"}, {"formula": "Mg2Cu", "space_group": "Fddd", "share_of_atoms": 0.4, "formation_energy_eV_per_atom": -0.095, "structure_is_from": "the Materials Project"}, {"formula": "MgAg", "space_group": "Pm-3m", "share_of_atoms": 0.2, "formation_energy_eV_per_atom": -0.211, "structure_is_from": "the Materials Project"}], "energy_above_that_mixture_meV_per_atom": 43}, "structure": {"cell": {"a": 3.133, "c": 16.044}, "sites": [["Mg", "1a", 0, 0, 0], ["Mg", "2g", 0, 0, 0.1934], ["Mg", "2g", 0, 0, 0.3875], ["Cu", "2h", 0.5, 0.5, 0.097], ["Cu", "2h", 0.5, 0.5, 0.2892], ["Ag", "1d", 0.5, 0.5, 0.5]], "relaxed_in": "r²SCAN", "before_relaxation": {"source": "a calculated one from the Alexandria database", "space_group": "P4/mmm", "cell": {"a": 3.217, "c": 15.693}, "sites": [["Mg", "1a", 0, 0, 0], ["Mg", "2g", 0, 0, 0.1944], ["Mg", "2g", 0, 0, 0.388], ["Cu", "2h", 0.5, 0.5, 0.0971], ["Cu", "2h", 0.5, 0.5, 0.2903], ["Ag", "1d", 0.5, 0.5, 0.5]]}}, "notes_on_the_results": {"notes": ["No lower state came from starting with parallel spins."]}, "run_times": {"relaxation_and_ground_state": ["The learned potential PET-MAD, first guess at the structure, which DFT may not use (10 atoms): 15 s on 4 vCPUs (AMD EPYC).", "r²SCAN single point, 5 runs (10 atoms): from 9 s (256 k-points, light settings) to 18 s (576 k-points) on 4 vCPUs (AMD EPYC), summing to 67 s.", "r²SCAN relaxation (10 atoms, 288 k-points, 5 steps): 10 s on 16 vCPUs (AMD EPYC).", "r²SCAN single point with band energies (10 atoms, 324 k-points, bands at 162 k-points): 11 s on 16 vCPUs (AMD EPYC).", "Together these used 11 vCPU-minutes."]}}